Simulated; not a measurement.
{"formula": "Cu2InAlSe2S2", "space_group": "P1", "property": "quasiparticle band gap", "method": {"name": "G₀W₀ from r²SCAN with the DFT code's correction for the incomplete basis, without phonons or spin–orbit coupling, but for the values that name the coupling", "program": "The DFT code, with the basis correction from", "known_error": "In our tests on 40 compounds of Cu, G₀W₀ from r²SCAN with the basis correction and the self-energy's diagonal alone missed 26 measured band gaps by 0.3 eV on average (by 14% in the median) and by 0.8 at worst, and was too wide in 6 and too narrow in 20. It lay from 0.19 eV below to 0.78 eV above the 14 measured optical gaps, which excitons can lower, and differed from them by 7% in the median. Spin–orbit coupling was included in those tests."}, "notes": ["For the gap with spin–orbit coupling, each band edge is moved as the coupling moves it in r²SCAN."], "structure": {"cell": {"a": 5.549, "b": 5.551, "c": 6.771, "alpha": 114.16, "beta": 113.85, "gamma": 89.99}, "sites": [["Cu", "1a", 0, 0, 0], ["Cu", "1a", 0.2832, 0.7797, 0.4997], ["In", "1a", 0.7431, 0.2795, 0.4994], ["Al", "1a", 0.5016, 0.5426, 0.9993], ["Se", "1a", 0.1521, 0.1461, 0.7635], ["Se", "1a", 0.8877, 0.4157, 0.2354], ["S", "1a", 0.3633, 0.8808, 0.2343], ["S", "1a", 0.6178, 0.6704, 0.7644]], "relaxed_in": "r²SCAN", "starting_structure": "a calculated one from the Open Quantum Materials Database"}, "values": {"band_gap_eV": 1.74, "gap_type": "direct", "valence_top_at": "Γ", "conduction_bottom_at": "Γ", "least_direct_gap_eV": 1.74, "numerical_error_eV": 0.25, "quasiparticle_weight_at_valence_top": 0.71, "quasiparticle_weight_at_conduction_bottom": 0.79, "gap_between_the_same_states_in_r²SCAN_eV": 0.92, "gap_between_the_same_states_with_bare_exchange_eV": 9.7, "band_gap_with_spin_orbit_eV": 1.73, "least_direct_gap_with_spin_orbit_eV": 1.73}, "ground_state": {"method": "r²SCAN", "program": "dft", "energy_above_hull_meV_per_atom": 42, "band_gap_eV": 0.92, "magnetic_order": "none"}, "notes_on_the_results": {"notes": ["On 96 k-points, with the screening and the empty bands cut off at 100 eV, G₀W₀'s gap is an unconverged 1.29 eV between the final edge states. Extrapolating the mesh, from 36 and 96 points, changes that by +0.03 eV. The DFT code's own correction for the incomplete basis, taken from two further runs on that finer mesh, one without it and one with it and with the program's own choice of bands and screening cutoff, changes it by +0.42 eV. The numerical error is about ±0.25 eV, mostly from the basis. The basis's share of that error isn't measured for this crystal, but is taken as 40% of the correction, and at least 0.25 eV.", "The compact d levels of Cu converge very slowly with the basis in GW, so where they form a band edge, the gap rests on the DFT code's correction for that basis, and may be off by a few tenths of an eV.", "Spin–orbit coupling changes r²SCAN's gap by under 0.02 eV.", "As is usual, this G₀W₀ takes only the self-energy's diagonal, and linearises the quasiparticle equation. The weights Z are from the runs without the basis correction.", "The DFT code gives the quasiparticle levels and their correction for the basis, and our own scripts extrapolate them in k-points and interpolate them onto a denser mesh of k-points."]}, "run_times": {"this_property": ["G₀W₀@r²SCAN quasiparticle energies with their ground state (8 atoms, 16 k-points, 436 bands, 100 eV screening cutoff): 73 s on 4 vCPUs (Intel Xeon).", "G₀W₀@r²SCAN quasiparticle energies with their ground state (8 atoms, 36 k-points, 436 bands, 100 eV screening cutoff): 51 s on 16 vCPUs (AMD EPYC).", "G₀W₀@r²SCAN quasiparticle energies with their ground state (8 atoms, 96 k-points, 436 bands, 100 eV screening cutoff): 88 s on 60 vCPUs (Intel Xeon).", "r²SCAN single point with band energies, 3 runs (8 atoms, 150 k-points): from 22 s (bands at 1 k-point) to 51 s (bands at 43 k-points) on 4 vCPUs (Intel Xeon), summing to 1.9 min.", "G₀W₀@r²SCAN quasiparticle energies without the basis correction, with their ground state (8 atoms, 96 k-points, 436 bands, 100 eV screening cutoff): 8.7 min on 4 vCPUs (Intel Xeon).", "G₀W₀@r²SCAN quasiparticle energies with the basis correction, with their ground state (8 atoms, 96 k-points, 276 bands, 100 eV screening cutoff): 7.7 min on 4 vCPUs (Intel Xeon).", "r²SCAN+SOC single point with band energies (8 atoms, 100 k-points, with a search for the band edges over many further k-points): 3 s on one H100 GPU.", "Together these used 3.0 vCPU-hours and 3 s of an H100."]}}